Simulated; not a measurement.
{"formula": "Ca2HfPt4Ge3", "space_group": "P-4m2", "property": "plasma frequency and Fermi velocity", "method": {"name": "r²SCAN", "program": "The DFT code and BoltzTraP2 26.3.1", "known_error": "In our tests on 28 metals, its plasma frequencies missed the measured ones by 13% in the median and were mostly too high, most of all in the magnets Fe and FeSn, at 1.7 and 2.6 times the measured."}, "notes": ["BoltzTraP2 interpolated the bands from 276 irreducible k-points. The sums over the Fermi surface are at 300 K, without spin–orbit coupling. The plasma frequency is Drude's, unscreened. All electrons are taken to have one mean free path λ, which isn't calculated. Correlations that make electrons heavier are left out."], "values": {"plasma_frequency_eV": 3.18, "rms_fermi_velocity_1e5_m_per_s": 3.71, "resistivity_times_mean_free_path_1e-16_ohm_m2": 20.0, "lowest_plasma_frequency_eV": 3.05, "highest_plasma_frequency_eV": 3.25, "resistivity_times_mean_free_path_along_best_axis_1e-16_ohm_m2": 18.7, "resistivity_times_mean_free_path_along_worst_axis_1e-16_ohm_m2": 23.4}, "structure": {"cell": {"a": 4.127, "c": 11.244}, "sites": [["Ca", "2g", 0, 0.5, 0.2666], ["Hf", "1a", 0, 0, 0], ["Pt", "1c", 0.5, 0.5, 0.5], ["Pt", "1d", 0, 0, 0.5], ["Pt", "2g", 0, 0.5, 0.8512], ["Ge", "1b", 0.5, 0.5, 0], ["Ge", "2g", 0, 0.5, 0.633]], "relaxed_in": "r²SCAN", "starting_structure": "a calculated one from the Alexandria database"}, "ground_state": {"method": "r²SCAN", "program": "dft", "energy_above_hull_meV_per_atom": 80, "magnetic_order": "none"}, "notes_on_the_results": {"notes": ["The plasma frequency is 3.25 eV in the ab plane and 3.05 along c, with a root mean square of 3.18. On their own k-mesh, these sums have 0.54 states per eV and atom at the Fermi level.", "The resistivity times λ is 18.7 × 10⁻¹⁶ Ω m² in the ab plane and 23.4 along c, with a harmonic mean of 20.0."]}, "run_times": {"this_property": ["r²SCAN single point with band energies (10 atoms, 256 k-points, bands at 50 k-points): 49 s on 4 vCPUs (Intel Xeon).", "r²SCAN single point with band energies, 4 runs (10 atoms, 256 k-points): from 29 s (bands at 115 k-points) to 53 s (bands at 320 k-points) on 16 vCPUs (Intel Xeon), summing to 2.6 min.", "BoltzTraP2, band interpolation and Boltzmann transport, 3 runs (10 atoms): from 4 s (6 bands, 50 irreducible k-points) to 4 s (7 bands, 276 irreducible k-points) on 4 vCPUs (Intel Xeon), summing to 12 s.", "Together these used 46 vCPU-minutes."]}}